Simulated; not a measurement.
{"formula": "Ca2NiPtO6", "space_group": "C2/m", "property": "surface energy and band edges", "of": {"face": "(2 0 -1)", "termination": "half a plane of Ni, with 2 O at 0.81 Å beneath it as cut"}, "method": {"name": "r²SCAN on a slab, with HSE06 for the band edges that are marked so", "program": "dft", "known_error": "In our tests on ten faces, ionisation energies were on average 0.4 eV off in HSE06 and 0.8 in r²SCAN, and up to 1.1 and 1.7 too low (MgO), and seven faces' affinities 0.3 and 0.4 eV off on average, and up to 0.9 and 1.2; the surface energy is untested."}, "notes": ["The slab has no spin, so any moment that Ni would take up at the face is left out.", "The band edges given are the crystal's own.", "The surface stress is rough: in our test on one face of a metal, it went from 0.8 to 1.9 N/m with the mesh and the thickness.", "The cut leaves half of one plane on each side, and a face that ends in a whole plane can have very different values.", "The cut breaks 16.3 Ca–O (2.33 Å) and 12.3 Ni–O (1.90 Å) bonds per nm², for the two new faces together.", "The slab's atoms weren't shaken in DFT, so any distortion that orders the orbitals at the face may have been missed. In our tests with a U on six faces whose ions have a choice of orbitals, shaking lowered two surface energies, by 12 and 23%.", "The slab is bare and stoichiometric. A learned potential (PET-OMat) chose its cut and starting positions, from which r²SCAN relaxed it, with its middle held. A reconstruction may have been missed.", "The values leave out spin–orbit coupling."], "caution": "Some of these results are doubtful; see the notes after them.", "values": {"surface_energy_J_per_m2": 1.44, "ionisation_energy_eV": 4.6, "electron_affinity_eV": 4.49, "ionisation_energy_hse06_eV": 5.27, "electron_affinity_hse06_eV": 4.44, "work_function_eV": 4.55, "gap_at_face_eV": 0.0, "tensile_surface_stress_averaged_over_directions_N_per_m": -1.1, "outer_atoms_move_out_from_slab_middle_A": {"Ni": -0.78}}, "structure": {"cell": {"a": 9.354, "b": 5.302, "c": 5.466, "beta": 126.52}, "sites": [["Ca", "4i", 0.2514, 0, 0.7397], ["Ni", "2a", 0, 0, 0], ["Pt", "2d", 0, 0.5, 0.5], ["O", "4i", 0.2415, 0, 0.1416], ["O", "8j", 0.0598, 0.246, 0.301]], "relaxed_in": "r²SCAN", "starting_structure": "a calculated one from the Alexandria database", "slab": {"atoms": 100, "thickness_A": 22.2, "surface_cell": {"a": 5.32, "b": 9.2, "gamma": 90.3}}}, "ground_state": {"method": "r²SCAN", "program": "dft", "energy_above_hull_meV_per_atom": 103, "magnetic_order": "none"}, "notes_on_the_results": {"notes": ["The face has states of its own at the Fermi level. Moments or a larger reconstruction could open a gap and lower the energy.", "The band edges in HSE06 rest on its gap for the crystal, of 0.83 eV. If this gap lies between the filled and the empty d levels of Ni, HSE06 may overstate it, since in pyrite it sets such levels over 1 eV farther apart than GW does (Zhang and Jiang, 2021, Front. Chem. 9, 747972).", "HSE06 was run on a mesh that is coarse for a slab with no gap, so its band edges are less sure.", "The surface stress isn't converged with thickness: a thinner slab gives -0.6 N/m.", "In r²SCAN+U (U = 2.4 eV on Ni) the crystal is a metal. Here it's relaxed and cut without the U, which our slabs keep only for closed shells, or for magnets with a clear gap. The slab's d or f electrons may still have settled in other orbitals than the crystal's, which isn't checked directly.", "The remaining notes are on the crystal's structure and ground state.", "Another structure of this formula, one from Alexandria in space group P2_1/c, lies 35 meV per atom below the crystal.", "In r²SCAN, a gap as narrow as this crystal's is often half the real one, or less."]}, "run_times": {"this_property": ["The learned potential PET-OMat, first guess at the structure, which DFT may not use (10 atoms): 11 s on 4 vCPUs (AMD EPYC).", "The learned potential PET-OMat, screening and relaxations of candidate slabs, 3 runs (at most 128 atoms): from 3.9 min (1 face) to 8.2 min (12 faces) on 16 vCPUs, summing to 17 min.", "r²SCAN single point, 16 runs: from 15 s (60 atoms, 12 k-points, cell with vacuum) to 3.5 min (100 atoms, 66 k-points, cell with vacuum) on 16 vCPUs, summing to 24 min.", "r²SCAN single point (10 atoms, 288 k-points): 27 s on 4 vCPUs (Intel Xeon).", "r²SCAN relaxation in a fixed cell, 12 runs (cell with vacuum): from 26 s (30 atoms, 25 k-points, 7 steps) to 4.6 min (100 atoms, 28 k-points, 8 steps) on 16 vCPUs, summing to 22 min.", "r²SCAN single point with band energies, 2 runs (100 atoms, bands at 22 k-points, cell with vacuum): 9.2 min (60 k-points) and 14 min (66 k-points) on 16 vCPUs (Intel Xeon).", "r²SCAN single point with band energies, 2 runs (10 atoms, bands at 1 k-point): 11 s (5×5×5 k-mesh) and 14 s (192 k-points) on 4 vCPUs (Intel Xeon).", "HSE06 single point with band energies (10 atoms, 5×5×5 k-mesh, bands at 5 k-points): 25 s on 16 vCPUs (Intel Xeon).", "HSE06 single point, 3 runs: from 19 s (10 atoms, 5×5×5 k-mesh) to 9.5 min (60 atoms, 12 k-points, cell with vacuum) on 16 vCPUs, summing to 13 min.", "Together these used 27 vCPU-hours.", "These runs were for 4 cuts of its faces together."]}}